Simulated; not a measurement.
{"formula": "BaSc2Si3O10", "space_group": "P2_1/m", "property": "point defect", "of": {"defect": "K on Ba's site"}, "method": {"name": "r²SCAN supercell at one k-point, searched from several starting structures in PBEsol, corrected for its size, and set against HSE06's band edges", "program": "VASP 6.6.1, with our DFT code for the band edges and the permittivity, and pydefect 0.10.1 for the correction", "known_error": "Twenty-four acceptors' levels were 0.26 eV from measured ones on average, and mostly too deep, and localised holes were up to 0.8 eV too deep; formation energies were 0.5 eV off for Schottky and Frenkel pairs, nearly all in halides, and a like calculation of neutral oxygen vacancies was 0.8 eV off."}, "notes": ["Charges from +1 to −1 were calculated, in a supercell of 96 atoms whose images lie 9.6 Å apart. There, at one mean-value k-point, away from Γ, VASP relaxed ten defect structures with PBEsol, and then, with r²SCAN, the best at each charge that the defect held. A relaxation stops, often at its first step in the second functional, once it is predicted to gain under 4 meV more in the first or 8 meV in the second, and that gain is counted. One that runs out of steps may have up to 50 meV left. The size correction (after Kumagai and Oba) uses a static permittivity of 9.6 to 10.5 by axis.", "The remaining notes are on the crystal's structure and ground state.", "The gap in r²SCAN is typically 20 to 30% too narrow, by our tests."], "caution": "Some of these results are doubtful; see the notes after them.", "structure": {"cell": {"a": 5.281, "b": 11.948, "c": 6.602, "beta": 107.19}, "sites": [["Ba", "2e", 0.2396, 0.25, 0.4758], ["Sc", "4f", 0.1518, 0.6018, 0.1777], ["Si", "2e", 0.427, 0.25, 0.0121], ["Si", "4f", 0.3028, 0.5537, 0.7104], ["O", "2e", 0.1238, 0.25, 0.8614], ["O", "2e", 0.6539, 0.25, 0.8928], ["O", "4f", 0.102, 0.5424, 0.8577], ["O", "4f", 0.1482, 0.6116, 0.4865], ["O", "4f", 0.4566, 0.0608, 0.6989], ["O", "4f", 0.4587, 0.1424, 0.1686]], "relaxed_in": "r²SCAN", "starting_structure": "a measured one from the Crystallography Open Database"}, "values": {"host_band_gap_eV": 6.84, "stable_charges": [0, -1], "further_charges_may_be_stable": true, "transition_levels": [{"charges": "0/-1", "above_valence_band_eV": 1.41, "below_conduction_band_eV": 5.42, "kind": "hole localised at the defect"}], "formation_energy_with_fermi_level_at_valence_band_top_eV": {"0": 1.51, "-1": 2.93}, "formation_energy_with_fermi_level_in_mid_gap_eV": -0.49, "growth_for_these_energies": {"favours_the_defect": "most", "chemical_potentials_from_elements_at_0_K_eV": {"K": -2.8, "Ba": -6.15}, "in_equilibrium_with": ["O₂ gas at 1000 K and 1 bar", "solid BaSc₄Si₅O₁₇ (structure by analogy)", "solid KScSi₂O₆ from our own calculations"]}, "unpaired_electrons": {"0": 1, "-1": 0}, "capture_of_a_carrier": {"charge_before": 0, "captures": "electron", "zero_phonon_line_eV": 5.42, "relaxation_energy_eV": 1.36, "mean_phonon_energy_meV": 75, "huang_rhys_factor": 18.2, "classical_barrier_to_nonradiative_capture_eV": 3.04, "emission_peak_if_radiative_eV": 4.06, "emission_width_at_300_K_eV": 0.79}}, "ground_state": {"method": "r²SCAN", "program": "our DFT code", "energy_above_hull_meV_per_atom": 0, "magnetic_order": "none"}, "notes_on_the_results": {"notes": ["Aligned by the mean electrostatic potential, HSE06's valence-band top lies 0.78 eV below r²SCAN's, and its conduction-band bottom 0.59 eV above r²SCAN's, whose gap is 5.46 eV with the supercell's settings. Unless it is said below, a deep level stays put while those edges move, so its depth changes by that edge's shift.", "At the level (0/−1) the hole is localised on a single O (one with 1 K, 1 Sc and 1 Si neighbours). Its energy is taken from the orbital that it empties, in the distorted cell with that orbital filled, since r²SCAN would spread it out, and moves with the valence-band top from r²SCAN to HSE06. It isn't known whether the defect can turn positive, since no starting structure put a second hole into the first one's distortion.", "At a charge of −1, it has 8 O at 2.74 to 3.07 Å, where Ba had 8 O at 2.70 to 2.97 Å. At a charge of 0 the defect has the localised hole. 78% of its orbital is on one O. The O's bond to Si, of 1.59 Å, lengthens by 0.08 Å, its bond to Sc, of 2.01 Å, lengthens by 0.25 Å, and its bond to K, of 2.81 Å, lengthens by 0.05 Å.", "At a charge of 0 the defect can capture an electron from the conduction-band bottom, which frees 5.42 eV. The atoms then move, by 2.5 amu^½ Å in mass-weighted distance, and give 1.36 eV to phonons, so the emission peaks at 4.06 eV. Of that relaxation, 0.35 eV is the correction for the cell's size, mostly for the ions' polarisation beyond it. The motion and its forces are only those within the cell. By the forces that set off that motion, the phonons' mean energy is 75 meV, and so the Huang–Rhys factor is 18. That makes the band 0.75 eV wide at half its height in the cold, and 0.79 eV at 300 K. The two states' parabolas cross 3.0 eV up, which is the classical barrier to capture without light. Any error in HSE06's gap passes into these energies. Stiff modes rule the phonons' mean energy, so the Huang–Rhys factor is a lower bound. The electron is taken from its band's edge, though by this method it first traps itself in this crystal, by 0.98 eV, which would lower the zero-phonon line by as much. In our tests in GaN, this method's emission peaks were 0.15 to 0.9 eV too low.", "By this method a hole also traps itself in the perfect crystal, by 0.95 eV, so no more than the rest of its depth binds it to the defect.", "With the Fermi level at the valence-band top, the formation energy is 3.39 eV at a charge of +1. By these runs that charge is never stable, and in a larger cell the defect may not keep it.", "O₂ is taken as no richer than at 1000 K and 1 bar, and all else is at 0 K. With the Fermi level less than 3.91 eV below the conduction-band bottom its energy is below zero, so it would form until it had pushed the Fermi level back.", "Only the nearest neighbours are listed, so longer bonds may be left out. HSE06 often makes so wide a gap too narrow, by a few tenths of an eV or, in the widest, by over 2 eV, so levels may lie further from one edge or both than is given, and one just inside the true gap may be missed. The edges' error also passes into the formation energies of charged states, and of those with a shallow or localised carrier."]}, "run_times": {"this_property": ["Our DFT code, r²SCAN single point (32 atoms, 24 k-points): 22 s on 4 vCPUs (AMD EPYC).", "Our DFT code, HSE06 single point with band energies (32 atoms, 12 k-points, bands at 3 k-points): 1.8 min on 16 vCPUs (AMD EPYC).", "Our DFT code, r²SCAN single point with band energies (32 atoms, 48 k-points, bands at 4 k-points): 25 s on 16 vCPUs (AMD EPYC).", "Our DFT code, r²SCAN DFPT Γ-point phonons, permittivity and Born charges with their ground state (32 atoms, 24 k-points, further k-points of its own for the field's response): 81 s on 16 vCPUs (AMD EPYC).", "pydefect, finite-size charge corrections, 19 runs: 2 to 5 s each on 4 vCPUs (Intel Xeon), summing to 53 s.", "Its runs, timed or not, include those on the perfect crystal, and any on an element, but not those behind its hull of competing phases."]}}